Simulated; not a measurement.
{"formula": "Cs2NaMoBr6", "space_group": "Fm-3m", "property": "Bader charges", "method": {"name": "r²SCAN+U+rVV10 (U = 2.7 eV on Mo), with Bader's analysis of the density", "program": "our DFT code", "known_error": "In our tests on over 100 crystals, our DFT code's and VASP's mean charges of an element differed by 0.01 e in the median, and by about 0.3 e at most, in perchlorates, where our DFT code's match a calculation with all the electrons."}, "notes": ["A Bader charge is not an oxidation state: in a salt it's usually smaller, and in an alloy it also counts how the atoms share the space.", "Our own script averages the atoms' charges, and gives any maximum of the density on a bond between two like atoms of a non-metal or metalloid to those atoms.", "The remaining notes are on the crystal's structure and ground state.", "r²SCAN+U+rVV10 can choose the wrong magnetic order, or give one to a crystal that really has none."], "caution": "The crystal's structure or ground state is in some doubt; see the notes after the results.", "values": {"mean_charges_e": {"Cs": 0.86, "Na": 0.87, "Mo": 1.57, "Br": -0.69}, "mean_basin_volumes_Å3": {"Cs": 38.5, "Na": 9.0, "Mo": 15.1, "Br": 37.6}}, "structure": {"cell": {"a": 10.935}, "sites": [["Cs", "8c", 0.25, 0.25, 0.25], ["Na", "4a", 0, 0, 0], ["Mo", "4b", 0.5, 0.5, 0.5], ["Br", "24e", 0.2607, 0, 0]], "relaxed_in": "r²SCAN+U+rVV10 (U = 2.7 eV on Mo)", "starting_structure": "a calculated one from the Materials Project"}, "ground_state": {"method": "r²SCAN+U+rVV10", "program": "our DFT code", "energy_above_hull_meV_per_atom": 0, "magnetic_order": "antiferromagnetic"}, "notes_on_the_results": {"notes": ["The remaining notes are on the crystal's structure and ground state.", "The gap in r²SCAN+U+rVV10 may be too narrow, but a U on Mo or W can also open a gap in a crystal that is really a metal."]}, "run_times": {"this_property": ["Our DFT code, r²SCAN+U+rVV10 single point with Bader charges (20 atoms, 64 k-points, spin-polarised): 27 s on 16 vCPUs (Intel Xeon)."]}}